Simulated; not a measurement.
{"formula": "KNiF3", "space_group": "Pm-3m", "property": "relaxed structure and ground state", "method": {"name": "r²SCAN0", "program": "dft", "in_general": "The crystal is relaxed with density functional theory in a plane-wave PAW code, using r²SCAN0, a hybrid of r²SCAN with a quarter of exact exchange, with spin. DFT starts from a learned potential's guess (PET-MAD or PET-OMat) where that lies near the starting structure, and from the starting structure too where the guess goes far. A few collinear magnetic orders are tried wherever a moment survives, and the relaxation keeps the starting symmetry unless such an order lowers it. All this is at 0 K, for perfectly ordered crystals, without zero-point energy, spin–orbit coupling, a Hubbard U or long-range dispersion forces. Here r²SCAN relaxes each crystal first and searches its magnetic orders. r²SCAN0 then relaxes it again on a coarser k-mesh, and its energy is corrected to the usual mesh by the change that r²SCAN shows between the two. In HSE06, where we tested it, that leaves an error of about 2 meV per atom in an insulator, and up to 20 in a metal. Where both functionals give a crystal no moments and a gap of over 0.15 eV, and r²SCAN shows that the coarser mesh displaces its structure, that is corrected in the same way.", "caveats": ["Elemental Ni's magnetic order and energy are in doubt, since its d orbitals have several states. In our tests in HSE06, a ferromagnet of lower symmetry lay 0.05 eV per atom below the cubic one that was compared."]}, "notes": ["Elemental Ni's magnetic order and energy are in doubt, since its d orbitals have several states. In our tests in HSE06, a ferromagnet of lower symmetry lay 0.05 eV per atom below the cubic one that was compared."], "structure": {"cell": {"a": 3.984}, "sites": [["K", "1a", 0, 0, 0], ["Ni", "1b", 0.5, 0.5, 0.5], ["F", "3c", 0, 0.5, 0.5]], "relaxed_in": "r²SCAN0", "starting_structure": "a measured one from the Crystallography Open Database", "before_relaxation": {"space_group": "Pm-3m", "cell": {"a": 4}, "sites": [["K", "1a", 0, 0, 0], ["Ni", "1b", 0.5, 0.5, 0.5], ["F", "3c", 0, 0.5, 0.5]]}}, "values": {"volume_Å3_per_atom": 12.65, "density_g_per_cm3": 4.06, "formation_energy_eV_per_atom": -3.027, "band_gap_eV": 8.3, "least_direct_gap_eV": 8.3, "magnetic_order": "antiferromagnetic", "net_spin_moment_μB_per_formula_unit": 0.0, "largest_atomic_spin_moment_μB": 1.77}, "measured": ["Measured at an unlisted temperature: a = 4.000 Å (Wyckoff, The Structure of Crystals, second edition, 1931; COD 5910032). Cells that old were often given in kX units, and so may be 0.2% too short. The relaxed volume is 1.2% smaller."], "notes_on_the_results": {"notes": ["Relaxed KNiF₃: space group Pm-3m, 5 atoms in the primitive cell, 12.65 Å³ per atom, 4.06 g/cm³", "Neighbours: K has 12 F at 2.82 Å [KF₁₂ cuboctahedron]. Ni has 6 F at 1.99 Å [NiF₆ octahedron]. F has 2 Ni at 1.99 Å (180° apart) and 4 K at 2.82 Å. The shortest K–Ni distance is 3.45 Å, K–K 3.98 Å and Ni–Ni 3.98 Å.", "Formation energy: −3.027 eV per atom, from bcc K (space group Im-3m), fcc Ni (space group Fm-3m, antiferromagnetic in the lowest state that our search found in r²SCAN0, unlike the real metal) and F₂ molecules.", "Magnetism: antiferromagnetic, with no net moment. Spins are opposed in all of the Ni–Ni pairs at 3.98 Å and in none at 5.63 Å. The spins form alternating (111) layers, 2.3 Å apart. The pairs that F bridges at over 140° are Ni–F–Ni at 3.98 Å (180°), all opposed. The moments within atomic spheres, whose radii are about 0.4 of each atom's shortest bond and so grow with it, are Ni ±1.77 μB. r²SCAN searched the magnetic orders from five collinear starts, and its best with opposed spins was then relaxed in r²SCAN0, as were parallel spins. In r²SCAN0 it lies 57 meV per Ni below them. In r²SCAN itself, the best order with opposed spins lies 113 meV per Ni below parallel spins.", "r²SCAN had relaxed the crystal to 12.88 Å³ per atom.", "Band gap (r²SCAN0): 8.30 eV, direct. That is in the zone of the magnetic cell, which is twice as large as the crystal's primitive cell and folds its bands. On this structure r²SCAN's gap is 3.26 eV, and its least direct gap is 3.28 eV."]}, "run_times": {"this_calculation": ["r²SCAN single point, 14 runs: from 3 s (5 atoms, 5×5×5 k-mesh, light settings) to 8 s (10 atoms, 54 k-points, spin-polarised, light settings) on 4 vCPUs, summing to 64 s.", "r²SCAN relaxation (5 atoms, 128 k-points, spin-polarised, 5 steps): 5 s on 4 vCPUs (AMD EPYC).", "r²SCAN0 single point, 3 runs (spin-polarised): from 5 s (5 atoms, 54 k-points) to 16 s (10 atoms, 4×4×4 k-mesh) on 16 vCPUs, summing to 31 s.", "PBEsol+U single point, 2 runs (spin-polarised): 4 s (10 atoms, 3×3×3 k-mesh) and 5 s (5 atoms, 54 k-points) on 4 vCPUs.", "r²SCAN0 single point, 2 runs (spin-polarised): 11 s (10 atoms, 3×3×3 k-mesh) and 12 s (5 atoms, 54 k-points) on 16 vCPUs (AMD EPYC).", "r²SCAN0 relaxation, 2 runs (spin-polarised, 4 steps): 16 s (5 atoms, 54 k-points) and 21 s (10 atoms, 3×3×3 k-mesh) on 16 vCPUs.", "r²SCAN single point with band energies, 2 runs (10 atoms, 7×7×7 k-mesh, spin-polarised): 5 s (bands at 6 k-points) and 14 s (bands at 33 k-points) on 4 vCPUs.", "Together these used 31 vCPU-minutes."]}}